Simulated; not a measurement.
{"formula": "WFe4Ge", "space_group": "Imma", "property": "orbital make-up of the electronic states", "method": {"name": "r²SCAN, with Löwdin's projections of the states", "program": "our DFT code", "known_error": "In our tests on 61 crystals, our DFT code and VASP agreed within 0.05 eV on a centre and 1 point on a share nine times in ten, but another choice of orbitals often changes a share by 10 to 60% of itself, and typically moves a centre by 0.1 eV, or by 0.3 for an early metal's d and 0.7 for a metal's p."}, "notes": ["Our DFT code projects the states on free atoms' orbitals, made orthogonal by Löwdin's method, and our own script averages over energy, so counts and shares are approximate.", "A shell's centre is the mean energy of the middle 80% of its filled states, over all its element's atoms, and its marks are the means around their 10% and 90% points. Its count includes its share of the bonds, so a formally empty shell has one too.", "Energies are from the Fermi level, and states are counted down to −12 eV, or −17 for W 5d, Ge 4s and Ge 4p. A shell may have gaps between its marks, so its centre is a mean and needn't be a level. Weight in a distant band can pull a mark far out, and the centre too.", "Densities of states are of both spins, and are converged to about 5%, except beside narrow peaks and in dips. Those at the Fermi level are averaged over about 0.1 eV, so beside a steep edge they take in its tail.", "The rest of the states lies in shells that aren't named, such as most elements' outer s, or in no orbital, as between the atoms. Most metals' empty p shells aren't projected on, so their neighbours' counts and shares take in part of that weight.", "These states are calculated without spin–orbit coupling, which would split W 5d.", "The remaining notes are on the crystal's structure and ground state.", "r²SCAN puts the magnetic metals Cr, Fe and Co too low in energy beside many of their compounds, so one that has been made can seem unstable, most of all where that element is among its competing phases.", "r²SCAN can give a metal moments that are too large, or that the real one lacks, and can choose the wrong order."], "caution": "The crystal's structure or ground state is in some doubt; see the notes after the results.", "structure": {"cell": {"a": 4.184, "b": 8.535, "c": 8.524}, "sites": [["W", "4e", 0, 0.25, 0.1203], ["Fe", "8h", 0, 0.0752, 0.3721], ["Fe", "8h", 0, 0.0838, 0.873], ["Ge", "4e", 0, 0.25, 0.6085]], "relaxed_in": "r²SCAN", "starting_structure": "a calculated one from the Alexandria database"}, "values": {"filled_shells": {"W 5d": {"electrons_per_atom": 5.2, "centre_eV": -3.11, "lower_mark_eV": -5.5, "upper_mark_eV": -0.9}, "Fe 3d": {"electrons_per_atom": 6.8, "centre_eV": -2.78, "lower_mark_eV": -4.8, "upper_mark_eV": -1.0}, "Ge 4s": {"electrons_per_atom": 1.4, "centre_eV": -9.95, "lower_mark_eV": -11.8, "upper_mark_eV": -4.3}, "Ge 4p": {"electrons_per_atom": 3.3, "centre_eV": -4.51, "lower_mark_eV": -7.1, "upper_mark_eV": -1.4}}, "states_at_the_fermi_level_per_eV_per_atom": 0.5, "mean_states_per_eV_per_atom_in_ranges_from_the_fermi_level": {"−1.5 to 0 eV": 0.79, "−0.3 to 0 eV": 0.5, "0 to 0.3 eV": 0.46, "0 to 1.5 eV": 0.66}, "shares_at_the_fermi_level_percent": {"Fe 3d": 64, "W 5d": 20, "Ge 4p": 4, "Ge 4s": 1, "the rest": 11}, "states_at_the_fermi_level_per_eV_per_atom_of_its_element": {"W 5d": 0.61, "Fe 3d": 0.48, "Ge 4s": 0.024, "Ge 4p": 0.12}}, "ground_state": {"method": "r²SCAN", "program": "our DFT code", "energy_above_hull_meV_per_atom": 103, "magnetic_order": "antiferromagnetic"}, "notes_on_the_results": {"notes": ["Within 1.5 eV of the Fermi level the density of states, per eV and atom and averaged over about 0.1 eV, is highest (1.37) at −1.40 eV. Within 1.5 eV of the Fermi level it is lowest (0.44) at +0.15 eV.", "The remaining notes are on the crystal's structure and ground state.", "Against the structure on which the magnetic orders were first compared, the lowest one's relaxation strains the crystal by up to 1.7% and shifts atoms by up to 0.10 Å."]}, "run_times": {"this_property": ["Our DFT code, r²SCAN single point with density of states (24 atoms, 144 k-points, 1,024-point k-mesh for the density of states, spin-polarised): 4.5 min on 16 vCPUs (Intel Xeon)."]}}